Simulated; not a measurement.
{"formula": "Y3Mg2RhIr2In", "space_group": "Amm2", "property": "Mössbauer parameters", "of": {"nucleus": "193Ir"}, "method": {"name": "r²SCAN", "program": "dft", "known_error": "These runs use's own PAW data, which differ from the ground state's."}, "notes": ["Spin–orbit coupling is left out, which can move the gradients at and beside Ir and In. In our tests it moved some heavy elements' by next to nothing, and Bi's in Bi₂Se₃ by over half."], "structure": {"cell": {"a": 3.998, "b": 12.688, "c": 7.356}, "sites": [["Y", "2a", 0, 0, 0], ["Y", "4d", 0, 0.2049, 0.3776], ["Mg", "4e", 0.5, 0.1231, 0.7096], ["Rh", "2a", 0, 0, 0.5874], ["Ir", "4e", 0.5, 0.1683, 0.0824], ["In", "2b", 0.5, 0, 0.3387]], "relaxed_in": "r²SCAN", "starting_structure": "a calculated one from the Open Quantum Materials Database"}, "values": {"sites": {"Ir": {"isomer_shift_mm_per_s": 1.98, "quadrupole_splitting_mm_per_s": 3.11, "Vzz_1e21_V_per_m2": 18.9, "asymmetry": 0.66, "Vzz_axis": "along a"}}}, "ground_state": {"method": "r²SCAN", "program": "dft", "energy_above_hull_meV_per_atom": 24, "magnetic_order": "none"}, "notes_on_the_results": {"notes": ["The parameters are for atoms at rest. Velocities are for the γ ray of 73 keV. The splitting has the sign of eQVzz, for the ground level's tabulated quadrupole moment Q of +751 mb (Stone, IAEA, INDC(NDS)-0833, 2021).", "By Löwdin's projections in the DFT code, Ir's d orbitals hold 8.35 electrons, and dxy + dx²−y² − (dxz + dyz)/2 − dz² is +0.01, with z along the axis of Vzz. These counts move charge from anions to cations, so they compare only between sites with like neighbours, and to about 0.03 electron. A positive imbalance makes Vzz more positive, but uneven p orbitals, which aren't counted, often outweigh it.", "The isomer shift is against Ir metal, from the density at the nucleus by a straight line that is fitted to the measured shifts of 7 sites. So few sites make the known error itself unsure, and five of them are complex ions, which we calculated in salts of our own choice."]}, "run_times": {"this_property": ["r²SCAN single point with electric field gradients (9 atoms, 2,112 k-points): 4.3 min on 4 vCPUs (Intel Xeon).", "r²SCAN single point with electric field gradients on a coarser k-mesh as a check (9 atoms, 1,056 k-points): 1.9 min on 4 vCPUs (Intel Xeon).", "r²SCAN single point (9 atoms, 480 k-points): 51 s on 4 vCPUs (AMD EPYC).", "Together these used 28 vCPU-minutes."]}}